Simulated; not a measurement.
{"formula": "TeSeO4", "space_group": "Pmmn", "property": "effective masses", "method": {"name": "r²SCAN+rVV10 without spin–orbit coupling or phonons, as the bare bands' conductivity masses, averaged over each edge's carriers at 300 K", "program": "The DFT code and BoltzTraP2 26.3.1", "known_error": "In our tests against HSE06 with spin–orbit coupling, r²SCAN's mean masses were 8% off for the electrons of 12 semiconductors and 13% off for the holes of nine, which were mostly too light."}, "notes": ["The layers lie in the ab plane.", "A carrier's mass is the harmonic mean over directions.", "The distance to the next band is the least at one k-point, among the states within 0.1 eV of the edge.", "Spin–orbit coupling on its heavy atoms can change the masses markedly.", "Coordinates of k are in the reciprocal axes of the conventional cell.", "The remaining notes are on the crystal's structure and ground state.", "The gap in r²SCAN+rVV10 is typically 20 to 30% too narrow, by our tests."], "structure": {"origin_choice": 2, "cell": {"a": 6.686, "b": 6.771, "c": 4.1}, "sites": [["Te", "2a", 0.25, 0.25, 0.2202], ["Se", "2b", 0.25, 0.75, 0.469], ["O", "4e", 0.25, 0.5642, 0.1889], ["O", "4f", 0.0524, 0.25, 0.5445]], "relaxed_in": "r²SCAN+rVV10", "starting_structure": "a calculated one from the Alexandria database"}, "values": {"electron_mass_mₑ": 1.1, "electron_masses_by_direction_mₑ": {"along c": 0.56, "along b": 1.2, "along a": 4.0}, "electron_mass_within_layers_mₑ": 1.9, "electron_density_of_states_mass_mₑ": 2.1, "effective_density_of_conduction_states_at_300_K_per_cm3": 7.5e+19, "conduction_bottom_at": "near k = (0.25, 0, 0)", "distance_to_the_next_conduction_band_eV": 0.14, "hole_mass_mₑ": 1.1, "hole_masses_by_direction_mₑ": {"along b": 0.81, "along c": 0.83, "along a": 3.7}, "hole_mass_within_layers_mₑ": 1.3, "hole_density_of_states_mass_mₑ": 2.3, "effective_density_of_valence_states_at_300_K_per_cm3": 8.6e+19, "valence_top_at": "near k = (0, 0.4, 0.5)", "distance_to_the_next_valence_band_eV": 0.0}, "ground_state": {"method": "r²SCAN+rVV10", "program": "dft", "energy_above_hull_meV_per_atom": 94, "magnetic_order": "none"}, "notes_on_the_results": {"notes": ["The remaining notes are on the crystal's structure and ground state.", "The crystal lies 94 meV per atom above another structure of this formula, one from the Materials Project in space group Cc, whose strongest bonds, judged by their lengths, form a three-dimensional network."]}, "run_times": {"this_property": ["r²SCAN+rVV10 single point with band energies, 6 runs (12 atoms, 54 k-points): from 8 s (bands at 63 k-points) to 12 s (bands at 320 k-points) on 16 vCPUs (AMD EPYC), summing to 60 s.", "r²SCAN+rVV10 single point with band energies (12 atoms, 54 k-points, bands at 2 k-points): 7 s on 4 vCPUs (AMD EPYC).", "BoltzTraP2, band interpolation and Boltzmann transport (12 atoms, 7 bands, 815 irreducible k-points): 28 s on 4 vCPUs (AMD EPYC).", "Together these used 18 vCPU-minutes."]}}